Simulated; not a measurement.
{"formula": "TiGeTe4", "space_group": "Cmc2_1", "property": "Seebeck coefficient against doping and temperature", "of": {"carriers": "holes"}, "method": {"name": "Boltzmann equation at a constant relaxation time, on r²SCAN's bands with spin–orbit coupling and without rVV10", "program": "The DFT code and BoltzTraP2 26.3.1", "known_error": "In our tests on 18 doped crystals with gaps under 1 eV in r²SCAN, it missed 76 measured coefficients by 24 μV/K in the median, and nine in ten by under 100. Our checks add no k-points between the lines that a note describes, so a value can occasionally be off by several times what they show, above all where many bands cross near an edge, as in a supercell."}, "notes": ["The undoped values hang on the gap, and the coefficient above all on the assumption that electrons and holes have the same relaxation time.", "Each mass is that of one parabolic band with as many holes and the same conductivity or Seebeck coefficient. Those are of the holes alone, and count the undoped crystal's own among them.", "The values without an axis are for grains of all orientations side by side.", "While one sign of carrier conducts, the coefficient depends on how the relaxation time changes with energy, and not on its length. The second set of values has scattering in proportion to the density of states, which in doped crystals missed measurements by more, nearly always falling short, and sometimes had the wrong sign.", "Doping only moves the Fermi level in the static crystal's bands, which is crude at 10²¹ per cm³. Phonon drag and polarons are left out, and whether the crystal can be so doped or so heated isn't calculated."], "caution": "Some of these results are doubtful; see the notes after them.", "values": {"net_doping_per_cm3": [1e+18, 1e+19, 1e+20, 1e+21], "seebeck_coefficient_microvolt_per_K": {"300 K": [388, 224, 106, 40], "600 K": [45, 201, 195, 75], "900 K": [53, 85, 206, 104]}, "seebeck_coefficient_with_scattering_by_density_of_states_microvolt_per_K": {"300 K": [340, 156, 25, 11], "600 K": [157, 188, 87, 25], "900 K": [104, 115, 122, 40]}, "seebeck_coefficient_by_axis_microvolt_per_K": {"a": {"300 K": [384, 231, 124, 54], "600 K": [-1, 188, 224, 93], "900 K": [50, 85, 231, 123]}, "b": {"300 K": [398, 245, 108, 33], "600 K": [2, 175, 184, 56], "900 K": [14, 46, 180, 79]}, "c": {"300 K": [389, 211, 84, 2], "600 K": [153, 232, 156, 22], "900 K": [88, 111, 170, 46]}}, "conductivity_over_relaxation_time_1e18_per_ohm_m_s": {"300 K": [0.051, 0.47, 3.5, 25], "600 K": [0.42, 0.56, 3.2, 23], "900 K": [1.7, 1.7, 3.2, 21]}, "conductivity_over_relaxation_time_by_axis_1e18_per_ohm_m_s": {"a": {"300 K": [0.063, 0.57, 4.6, 48], "600 K": [0.67, 0.81, 4.8, 46], "900 K": [2.9, 2.9, 5.4, 43]}, "b": {"300 K": [0.023, 0.21, 1.9, 11], "600 K": [0.23, 0.29, 1.6, 9.6], "900 K": [0.88, 0.9, 1.5, 8.4]}, "c": {"300 K": [0.069, 0.62, 3.9, 15], "600 K": [0.38, 0.56, 3.1, 13], "900 K": [1.3, 1.3, 2.6, 11]}}, "undoped_seebeck_coefficient_microvolt_per_K": {"300 K": 10, "600 K": 20, "900 K": 50}, "undoped_seebeck_coefficient_with_scattering_by_density_of_states_microvolt_per_K": {"300 K": 292, "600 K": 148, "900 K": 103}, "undoped_seebeck_coefficient_by_axis_microvolt_per_K": {"a": {"300 K": -108, "600 K": -28, "900 K": 46}, "b": {"300 K": -105, "600 K": -24, "900 K": 10}, "c": {"300 K": 244, "600 K": 135, "900 K": 86}}, "undoped_conductivity_over_relaxation_time_1e18_per_ohm_m_s": {"300 K": 0.014, "600 K": 0.42, "900 K": 1.7}, "undoped_conductivity_over_relaxation_time_by_axis_1e18_per_ohm_m_s": {"a": {"300 K": 0.02, "600 K": 0.67, "900 K": 2.9}, "b": {"300 K": 0.0075, "600 K": 0.23, "900 K": 0.88}, "c": {"300 K": 0.014, "600 K": 0.36, "900 K": 1.3}}, "undoped_carriers_of_each_sign_per_cm3": {"300 K": 1.6e+17, "600 K": 6.6e+18, "900 K": 3.5e+19}, "fermi_level_below_the_valence_band_top_eV": {"300 K": [-0.06, 0.0, 0.11, 0.31], "600 K": [-0.09, -0.06, 0.07, 0.29], "900 K": [-0.08, -0.07, 0.02, 0.27]}, "conductivity_mass_in_electron_masses": {"300 K": [0.57, 0.6, 0.82, 1.1], "600 K": [0.79, 0.8, 0.89, 1.2], "900 K": [0.99, 0.99, 1.0, 1.4]}, "seebeck_mass_in_electron_masses": {"300 K": [0.53, 0.55, 0.83, 1.3], "600 K": [0.82, 0.84, 1.0, 1.3], "900 K": [1.1, 1.1, 1.1, 1.3]}, "highest_power_factor_over_relaxation_time_1e10_W_per_m_K2_s": {"300 K": 6.1, "600 K": 16, "900 K": 25}, "doping_at_that_power_factor_per_cm3": {"300 K": 4e+20, "600 K": 4e+20, "900 K": 5e+20}, "seebeck_coefficient_at_that_power_factor_microvolt_per_K": {"300 K": 72, "600 K": 121, "900 K": 143}, "with_a_coefficient_of_at_least_100_microvolt_per_K": {"highest_power_factor_over_relaxation_time_1e10_W_per_m_K2_s": {"300 K": 4.3}, "doping_at_that_power_factor_per_cm3": {"300 K": 1e+20}, "seebeck_coefficient_at_that_power_factor_microvolt_per_K": {"300 K": 100}}, "gap_of_these_bands_eV": 0.25}, "structure": {"cell": {"a": 3.906, "b": 16.006, "c": 10.859}, "sites": [["Ti", "4a", 0, 0.1544, 0], ["Ge", "4a", 0, 0.2696, 0.1838], ["Te", "4a", 0, 0.1206, 0.7272], ["Te", "4a", 0, 0.2254, 0.4241], ["Te", "4a", 0, 0.3952, 0.6853], ["Te", "4a", 0, 0.4754, 0.4659]], "relaxed_in": "r²SCAN+rVV10", "starting_structure": "a calculated one, made by putting other elements into a structure from the Materials Project or the Crystallography Open Database and relaxing it with the learned potential PET-OMat"}, "ground_state": {"method": "r²SCAN+rVV10", "program": "dft", "energy_above_hull_meV_per_atom": 8, "magnetic_order": "none"}, "notes_on_the_results": {"notes": ["The undoped crystal's own electrons and holes change the coefficient by 10 μV/K or more up to 10¹⁸ per cm³ at 300 K, up to 10¹⁹ at 600 K and up to 10²⁰ at 900 K, and the second set's often at heavier doping and lower temperature too. Those values hang on the gap, and on giving electrons and holes the same relaxation time. r²SCAN usually makes a gap too narrow.", "The bands have a gap of 0.25 eV, against a gap of 0.33 eV without spin–orbit coupling.", "Within 0.3 eV of their top, the valence bands have maxima at the zone-boundary point k = (0, 1, 0) (one valley), at the zone-boundary point k = (0, 1, 0) (one valley, 0.14 eV lower) and at the zone-boundary point k = (0, 0, 0.5) (one valley, 0.29 eV lower). Here k is in the reciprocal axes of the conventional cell. Valleys with a barrier of under 15 meV between them count as one. Where two bands cross, the interpolation can make the crossing look like a valley.", "The sums count the calculated bands' states within 1.2 eV of the band edges, with BoltzTraP2's limit on the Fermi function's argument (fd._FD_XMAX) set to 60. For the second set, our script finds the mean squared velocity at each energy in bins of 0.005 meV, on up to eight randomly shifted k-meshes.", "BoltzTraP2 interpolated the bands from 333 k-points that symmetry leaves distinct, and misses further points near the edges by about 2 meV. The crystal's lattice planes lie up to 10.9 Å apart, so each k-point near a band edge was put on a line of 12 across the zone, at right angles to those planes. As a check, the sums were repeated with lines of half as many, and with a Fourier series that is smoother from one line to the next, and on a coarser mesh of the interpolated bands, each time with other random shifts. That changes the given tables of Seebeck coefficients and conductivities by 5% or less, with a coefficient's size taken as at least 86 μV/K and at most 500.", "The highest power factor is sought among the dopings of 10¹⁷ to 10²¹ per cm³ that give the coefficient the carriers' own sign, and leave the Fermi level within 0.5 eV of the gap. At 300 K its coefficient is under 100 μV/K in size, so the carriers' own conduction of heat would leave a poor thermoelectric.", "The remaining notes are on the crystal's structure and ground state.", "In r²SCAN+rVV10, a gap as narrow as this crystal's is often half the real one, or less."]}, "run_times": {"this_property": ["r²SCAN single point, 2 runs (12 atoms): 20 s (48 k-points) and 29 s (120 k-points) on 4 vCPUs (AMD EPYC).", "r²SCAN single point with band energies (12 atoms, 80 k-points, bands at 100 k-points): 29 s on 16 vCPUs (AMD EPYC).", "r²SCAN single point with band energies, 2 runs (12 atoms, 80 k-points): 36 s (bands at 7 k-points) and 41 s (bands at 18 k-points) on 4 vCPUs (AMD EPYC).", "r²SCAN+SOC single point with band energies, 3 runs (12 atoms, 81 k-points): from 46 s (bands at 28 k-points) to 2.3 min (bands at 71 k-points) on 16 vCPUs, summing to 4.0 min.", "r²SCAN+SOC single point with band energies (12 atoms, 81 k-points, bands at 187 k-points): 6.0 min on 16 vCPUs (Intel Xeon).", "BoltzTraP2, band interpolation and Boltzmann transport, 4 runs (12 atoms, 28 bands): from 21 s to 75 s (both of those: 333 irreducible k-points) on 4 vCPUs (AMD EPYC), summing to 2.4 min.", "BoltzTraP2, band interpolation and search for valleys (12 atoms, 28 bands, 152 irreducible k-points): 2 s on 4 vCPUs (AMD EPYC).", "Together these used 3.1 vCPU-hours."]}}